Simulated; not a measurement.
{"formula": "BaMgAsF", "space_group": "P4/nmm", "property": "refractive index and optical absorption", "method": {"name": "r²SCAN by independent particles, moved to HSE06's gap, without excitons, local fields, phonons or spin–orbit coupling", "program": "dft", "known_error": "In our tests on 54 crystals with direct gaps over 1.2 eV, it missed the refractive index measured below the gap by 3% on average, while Abbe numbers were about a quarter too high, and absorption near the edge was often only half the measured."}, "notes": ["The onsets share the error of HSE06's gap. In our tests on 150 semiconductors to which it gave 1 to 4 eV, HSE06 missed the measured gap by 0.3 eV on average, and was up to about 1 eV too narrow in ionic ones.", "The remaining notes are on the crystal's structure and ground state.", "The gap in r²SCAN is typically 20 to 30% too narrow, by our tests."], "caution": "Some of these results are doubtful; see the notes after them.", "structure": {"origin_choice": 2, "cell": {"a": 4.397, "c": 9.608}, "sites": [["Ba", "2c", 0.25, 0.25, 0.346], ["Mg", "2a", 0.75, 0.25, 0], ["As", "2c", 0.25, 0.25, 0.8401], ["F", "2b", 0.75, 0.25, 0.5]], "relaxed_in": "r²SCAN", "starting_structure": "a calculated one, made by putting other elements into a structure from the Materials Project or the Crystallography Open Database and relaxing it with the learned potential PET-OMat"}, "values": {"refractive_index_at_long_wavelengths": 2.42, "electronic_permittivity": 5.87, "refractive_index_at_589_nm": 2.63, "refractive_index_at_589_nm_by_polarisation": {"across c": 2.67, "along c": 2.55}, "birefringence_at_long_wavelengths": 0.083, "birefringence_at_589_nm": 0.122, "abbe_number": null, "onset_of_direct_absorption_at_1_per_μm_eV": 2.99, "onset_above_band_gap_eV": 0.79, "onset_of_direct_absorption_at_10_per_μm_eV": 3.52, "direct_absorption_at_589_nm_per_μm": 0, "efficiency_of_an_ideal_solar_cell_0.5_μm_thick_by_direct_absorption_percent": 4.7}, "ground_state": {"method": "r²SCAN", "program": "dft", "energy_above_hull_meV_per_atom": 0, "magnetic_order": "none"}, "notes_on_the_results": {"notes": ["Every transition is moved up by 0.24 eV, which makes the least direct gap 2.20 eV, as in HSE06. That is also its band gap.", "The transition across r²SCAN's least direct gap, at Γ, is forbidden or nearly so: its Kane energy 2|p|²/m is under 0.01 eV. The first transition at that point whose mean Kane energy is 1 eV or more lies 0.96 eV higher.", "Direct absorption that is under 1 per μm, but can still matter in a thick piece, begins at the least direct gap of 2.20 eV.", "Some polarisation reaches 1 per μm at 2.93 eV, and at 3.19 eV all of them do, a spread of 0.26 eV. By axis, it is first reached at 2.93 eV across c and 3.19 eV along c.", "Up to 9 eV, the mean ε₂, smoothed, has peaks of 15 at 4.3 eV and 11 at 5.4 eV.", "The mean index rises by 0.1980 from 656 to 486 nm, for an Abbe number of 8.3, which doesn't count, since the crystal absorbs at or near those wavelengths.", "Sunlight (AM1.5G) offers 10.6 mA/cm² above the band gap of 2.20 eV, of which a film 500 nm thick on a mirror, with no reflection at its front, absorbs 2.8. With only the radiative loss of a perfect absorber with that gap, a film's efficiency would be 4.7%.", "Spin–orbit coupling, which is left out, narrows the band gap by 0.10 eV, and may move the onsets by as much. The absorption at 589 nm could then be much stronger."]}, "run_times": {"this_property": ["HSE06 single point (8 atoms, 64 k-points): 14 s on 16 vCPUs (AMD EPYC).", "r²SCAN single point with independent-particle optics, 2 runs (8 atoms, 100 k-points): 10 s (1 k-point for the optics, 25 empty bands) and 2.2 min (45 empty bands) on 4 vCPUs (AMD EPYC).", "Together these used 13 vCPU-minutes."]}}